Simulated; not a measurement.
{"formula": "RuGe", "space_group": "P2_13", "property": "point defect", "of": {"defect": "Al on Ge's site"}, "method": {"name": "r²SCAN supercell at one k-point, searched from several starting structures in PBEsol, corrected for its size, and set against HSE06's band edges", "program": "VASP 6.6.1, with our DFT code for the band edges and the permittivity, and pydefect 0.10.1 for the correction", "known_error": "Twenty-four acceptors' levels were 0.26 eV from measured ones on average, and mostly too deep; formation energies were 0.5 eV off for Schottky and Frenkel pairs, nearly all in halides, and a like calculation of neutral oxygen vacancies was 0.8 eV off."}, "notes": ["This method can miss carriers that trap themselves on low-spin Co in its oxides, so it may miss one on Ru here, and a shallow level may in truth be deep.", "Only the nearest neighbours are listed, so longer bonds may be left out.", "The remaining notes are on the crystal's structure and ground state.", "In an intermetallic compound, boride, carbide or silicide of a transition metal, the gap in r²SCAN can be too wide as well as too narrow."], "caution": "Some of these results are doubtful; see the notes after them.", "values": {"host_band_gap_eV": 0.61, "stable_charges": [0, -1], "transition_levels": [{"charges": "0/-1", "above_valence_band_eV": 0.01, "below_conduction_band_eV": 0.6, "kind": "shallow acceptor"}], "formation_energy_with_fermi_level_at_valence_band_top_eV": {"0": 0.47, "-1": 0.47}, "formation_energy_with_fermi_level_in_mid_gap_eV": 0.17, "growth_for_these_energies": {"favours_the_defect": "most", "chemical_potentials_from_elements_at_0_K_eV": {"Al": -1.53, "Ge": -0.54}, "in_equilibrium_with": ["the phases into which the crystal would decompose, in its place", "solid Ru₃Al₂Ge from Alexandria"]}}, "structure": {"cell": {"a": 4.854}, "sites": [["Ru", "4a", 0.3727, 0.3727, 0.3727], ["Ge", "4a", 0.6639, 0.6639, 0.6639]], "relaxed_in": "r²SCAN", "starting_structure": "a calculated one from the Materials Project"}, "ground_state": {"method": "r²SCAN", "program": "our DFT code", "energy_above_hull_meV_per_atom": 7, "magnetic_order": "none"}, "notes_on_the_results": {"notes": ["Charges from +1 to −1 were calculated, in a supercell of 64 atoms whose images lie 9.7 Å apart. There, at one mean-value k-point, away from Γ, VASP relaxed six defect structures with PBEsol, and then, with r²SCAN, the best at each charge that the defect held. A relaxation stops, often at its first step in the second functional, once it is predicted to gain under 4 meV more in the first or 8 meV in the second, and that gain is counted. One that runs out of steps may have up to 50 meV left. The size correction (after Kumagai and Oba) uses a static permittivity of 54, from our DFT code's perturbation theory with r²SCAN. That functional gives this crystal a direct gap of only 0.29 eV, so the permittivity is a rough one, from a coarse k-mesh that avoids the points of high symmetry.", "Aligned by the mean electrostatic potential, HSE06's valence-band top lies 0.24 eV below r²SCAN's, and its conduction-band bottom 0.19 eV above r²SCAN's, whose gap is 0.19 eV with the supercell's settings. Unless it is said below, a deep level stays put while those edges move, so its depth changes by that edge's shift.", "The level (0/−1) is shallow: no deeper state of its hole was found by a search that began in PBEsol, and a hydrogen-like model with a calculated band mass of 1.7 free-electron masses binds it by under 0.01 eV.", "At a charge of −1, it has 7 Ru at 2.48 to 2.79 Å and 6 Ge at 2.98 Å, where Ge had 7 Ru at 2.45 to 2.80 Å and 6 Ge at 3.02 Å.", "These energies put the crystal 7 meV per atom above its competing phases of other formulas, which is within the functional's error, so it is taken as level with them, which narrows the chemical potentials' range or fixes them.", "With the Fermi level less than 0.14 eV below the conduction-band bottom its energy is below zero, so it would form until it had pushed the Fermi level back.", "The remaining notes are on the crystal's structure and ground state.", "Learned potentials relaxed some other structures of this formula and put them higher, and DFT didn't calculate them, so one may still be lower."]}, "run_times": {"this_property": ["Our DFT code, r²SCAN single point (8 atoms, 5×5×5 k-mesh): 4 s on 4 vCPUs (AMD EPYC 9R45).", "Our DFT code, HSE06 single point with band energies, 4 runs (8 atoms, 128 k-points): from 33 s (bands at 2 k-points) to 2.5 min (bands at 15 k-points) on 16 vCPUs (AMD EPYC), summing to 7.3 min.", "Our DFT code, r²SCAN single point with band energies (8 atoms, 250 k-points, bands at 4 k-points): 8 s on 4 vCPUs (AMD EPYC).", "Our DFT code, r²SCAN DFPT permittivity and Born charges with their ground state (8 atoms, 5×5×5 k-mesh): 4.9 min on 4 vCPUs (AMD EPYC).", "Our DFT code, r²SCAN DFPT Γ-point phonons with their ground state (8 atoms, 5×5×5 k-mesh): 17 min on 4 vCPUs (AMD EPYC).", "pydefect, finite-size charge corrections, 5 runs: 2 s each on 4 vCPUs (AMD EPYC), summing to 10 s.", "Its runs, timed or not, include those on the perfect crystal, and any on an element, but not those behind its hull of competing phases."]}}